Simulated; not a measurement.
{"formula": "Mg3Ag2Zn5", "space_group": "P-1", "property": "electric field gradients and quadrupole couplings", "method": {"name": "r²SCAN", "program": "dft", "known_error": "In our tests on 74 crystals, 83 quadrupole couplings of various elements lay typically 10% from the measured ones, and within 25% four times in five, though small ones can be far off."}, "notes": ["The gradients are for atoms at rest. Vzz is the tensor's principal value of largest size. A coupling is the size of eQVzz/h, for the isotope's tabulated quadrupole moment Q (Stone, IAEA, INDC(NDS)-0833, 2021). A site's number counts its element's sites in the structure's order."], "caution": "Some of these results are doubtful; see the notes after them.", "values": {"sites": {"Mg1": {"Vzz_1e21_V_per_m2": 0.53, "asymmetry": 0.97, "isotope": "25Mg", "quadrupole_coupling_size_MHz": 2.56, "highest_NQR_line_MHz": 0.68}, "Mg2": {"Vzz_1e21_V_per_m2": 0.79, "asymmetry": 0.75, "isotope": "25Mg", "quadrupole_coupling_size_MHz": 3.79, "highest_NQR_line_MHz": 1.04}, "Mg3": {"Vzz_1e21_V_per_m2": -0.94, "asymmetry": 0.92, "isotope": "25Mg", "quadrupole_coupling_size_MHz": 4.5, "highest_NQR_line_MHz": 1.21}, "Ag1": {"Vzz_1e21_V_per_m2": 2.59, "asymmetry": 0.62}, "Ag2": {"Vzz_1e21_V_per_m2": 8.1, "asymmetry": 0.12}, "Zn1": {"Vzz_1e21_V_per_m2": -2.6, "asymmetry": 0.71, "Vzz_axis": "at 24° to its shortest bond (to Zn)", "isotope": "67Zn", "quadrupole_coupling_size_MHz": 7.66, "highest_NQR_line_MHz": 2.13}, "Zn2": {"Vzz_1e21_V_per_m2": -2.46, "asymmetry": 0.41, "Vzz_axis": "at 32° to its shortest bond (to Zn)", "isotope": "67Zn", "quadrupole_coupling_size_MHz": 7.26, "highest_NQR_line_MHz": 2.11}, "Zn3": {"Vzz_1e21_V_per_m2": -2.93, "asymmetry": 0.77, "Vzz_axis": "at 13° to its shortest bond (to Zn)", "isotope": "67Zn", "quadrupole_coupling_size_MHz": 8.63, "highest_NQR_line_MHz": 2.37}, "Zn4": {"Vzz_1e21_V_per_m2": -3.67, "asymmetry": 0.66, "Vzz_axis": "at 15° to its shortest bond (to Zn)", "isotope": "67Zn", "quadrupole_coupling_size_MHz": 10.8, "highest_NQR_line_MHz": 3.03}, "Zn5": {"Vzz_1e21_V_per_m2": -1.62, "asymmetry": 0.99, "isotope": "67Zn", "quadrupole_coupling_size_MHz": 4.77, "highest_NQR_line_MHz": 1.26}}}, "structure": {"cell": {"a": 6.803, "b": 7.434, "c": 7.992, "alpha": 117.98, "beta": 106.2, "gamma": 94.06}, "sites": [["Mg", "2i", 0.1731, 0.4639, 0.2714], ["Mg", "2i", 0.2314, 0.9864, 0.5436], ["Mg", "2i", 0.2991, 0.7781, 0.116], ["Ag", "2i", 0.1182, 0.3319, 0.8698], ["Ag", "2i", 0.4403, 0.2341, 0.4379], ["Zn", "2i", 0.0281, 0.0427, 0.1859], ["Zn", "2i", 0.0988, 0.3475, 0.5393], ["Zn", "2i", 0.2632, 0.7406, 0.7249], ["Zn", "2i", 0.354, 0.1175, 0.0358], ["Zn", "2i", 0.4626, 0.4947, 0.8265]], "relaxed_in": "r²SCAN", "starting_structure": "a calculated one from the Alexandria database"}, "ground_state": {"method": "r²SCAN", "program": "dft", "energy_above_hull_meV_per_atom": 44, "magnetic_order": "none"}, "notes_on_the_results": {"notes": ["At Mg1, Mg2, Mg3, Ag1 and Ag2, a coarser mesh of k-points may change the gradient by up to a quarter, or by 0.04 × 10²¹ V/m² where it is small.", "Where the asymmetry is near 1, Vzz's sign and axis say little."]}, "run_times": {"this_property": ["r²SCAN single point with electric field gradients, 2 runs (20 atoms): 67 s (630 k-points) and 99 s (324 k-points) on 16 vCPUs."]}}